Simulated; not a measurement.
{"material": "amorphous SiO₂/largely crystalline HfO₂ with an oxide layer of 50% In and 50% U", "family": "dipole layers between amorphous silica and largely crystalline hafnia", "design": {"dopant": "U", "codopant": "In", "share": 50}, "added_cations_1e14_per_cm2": {"In": 3.63, "U": 3.63}, "method": "Learned potentials made this structure. NEP89 quenched the two films, and PET-MAD relaxed them, and then, with every mass set to 25 u, melted the middle of the stack at 5000 K, held it at 3200 K for 4.5 ps, cooled it to 1400 K in 9 ps and then to 100 K, and relaxed it. r²SCAN at 500 eV (PAW, Γ point, dipole correction) then relaxed it for up to 12 steps, towards 0.12 eV/Å. Atoms tagged 0 stayed where the potentials put them, and those tagged 2 moved as one body. The undoped stacks' and crystalline oxides' values were calculated beforehand in the DFT code, with the same PAW files. A threshold shift is the vacuum step of a blank, which is the same stack with a layer of HfO₂, less this stack's.", "check_against_measurements": "This method missed its check: for six elements, differences between mean shifts were 0.32 V off, where 0.25 was allowed and predicting no change gives 0.44. That supports a large change's direction, and not its size. The other quantities are unchecked. No measured shift was compared for In. No measured shift was compared for U.", "limits": "There is no silicon channel, gate metal or fixed charge, and the layer was put at the interface by hand. The potentials have no explicit long-range electrostatics. PET-MAD's energies favour large dipoles more than r²SCAN's do, so it probably exaggerates differences between layers. The slab's free faces can set its gap. The melt's height is fixed by an assumed volume for each oxide, which the added thickness mostly repeats.", "note": "This is one small glass. Its step scatters from glass to glass by 0.6 to 1.2 V, depending on the layer, so only the mean of many is a prediction. A state's shares are as the DFT code divides it among the atoms, and another division would give other shares.", "zero_of_the_shifts": "The blank only adds HfO₂ to HfO₂, which should shift nothing, yet its vacuum step lies 0.26 ± 0.05 V from that of the stack with no layer, for an unknown cause. So the zero of these shifts is unsure by about that much, and those from the blank were mostly more negative than the measured ones. This layer's mean shift is negative from the blank and positive from the stack with no layer, so the calculation doesn't show which way it moves a threshold.", "threshold_shift_of_all_cells_V": {"mean": -0.14, "standard_error": 0.062, "cells": 125, "mean_from_the_stack_with_no_layer": 0.115}, "r2SCAN": {"vacuum_step_hafnia_less_silica_eV": -1.096, "slab_gap_eV": 1.694, "highest_filled_state_shares": {"O": 0.95, "Si": 0.0, "Hf": 0.05, "In": 0.0, "U": 0.0}, "lowest_empty_state_shares": {"O": 0.09, "Si": 0.0, "Hf": 0.0, "In": 0.0, "U": 0.91}, "threshold_shift_V": -0.758, "largest_force_left_eV_per_angstrom": 0.11, "dopants": {"In": {"effective_coordination_number": 4.61, "oxygen_bond_angstrom": 2.103, "share_of_its_oxygens_on_Si": 0.19, "share_of_its_oxygens_on_Hf": 0.62}, "U": {"effective_coordination_number": 3.79, "oxygen_bond_angstrom": 1.965, "share_of_its_oxygens_on_Si": 0.05, "share_of_its_oxygens_on_Hf": 0.53}}, "Si_O_Si_bridges": 46, "oxygens_on_one_Si": 4, "O_O_bonds": 0}, "structure_from_the_learned_potentials": {"cell_angstrom": [10.5, 10.5, 30.0], "elements": "O O O O O O O O O O Si O O Si O Si O Si Si Si O O Si O Si Si O O O O O O O O O Si Si Si Si O O O O Si Si Si Si O O O O O O Si O Si Si Si O Si Si O O O Si O O O O O O O Hf O O Hf O O O Hf Hf O Hf O Hf Hf Hf Hf O Hf O O Hf O O O Hf Hf Hf O O O O O O O O O O O O Hf Hf O Hf Hf O O O Hf O O Hf O O O O O Hf O O O O O O Hf O O Hf O O O O Hf In O U O O In O O O U O U U O O O O O O In O O In O O O", "tags": "00000010100110011001011100111000000101111111001101010010101110101011111111121122221111221121212211222221111222121122121111112121212212212211222211111111111111111111111111", "positions_angstrom": [[5.554, 1.892, 6.33], [6.562, 4.452, 5.822], [10.26, 9.547, 7.767], [0.335, 1.472, 8.886], [4.855, 10.169, 7.694], [3.696, 0.195, 5.354], [9.612, 4.652, 11.821], [0.95, 10.071, 5.44], [1.357, 8.884, 12.8], [6.982, 8.707, 7.795], [5.445, 3.518, 6.624], [3.819, 7.492, 13.971], [4.706, 0.958, 11.521], [2.313, 3.588, 6.258], [0.058, 5.784, 8.033], [3.634, 6.984, 9.747], [2.384, 5.396, 12.52], [0.138, 5.9, 6.418], [1.889, 1.726, 8.49], [4.549, 7.733, 12.56], [4.656, 7.613, 8.599], [2.122, 7.039, 9.138], [0.542, 8.058, 13.964], [8.008, 3.796, 9.782], [2.177, 0.62, 5.814], [10.296, 10.442, 9.096], [1.394, 1.596, 17.374], [2.064, 0.763, 11.998], [8.757, 2.193, 11.69], [8.821, 9.131, 5.736], [3.919, 3.954, 6.166], [5.776, 3.847, 8.214], [0.394, 7.495, 6.068], [2.238, 0.575, 7.422], [6.264, 9.827, 5.554], [5.743, 10.213, 11.513], [7.304, 8.705, 6.182], [3.238, 1.579, 11.228], [0.845, 6.056, 9.427], [10.275, 6.857, 13.189], [8.862, 0.154, 9.847], [6.363, 5.754, 10.127], [3.735, 7.83, 11.146], [2.7, 4.643, 11.149], [7.601, 5.665, 6.264], [6.919, 4.729, 9.018], [8.685, 0.608, 11.412], [5.322, 9.149, 12.659], [7.612, 5.646, 7.886], [3.818, 5.431, 10.226], [9.173, 5.46, 5.817], [9.934, 0.021, 12.252], [2.057, 3.175, 7.805], [10.387, 9.056, 6.224], [0.809, 9.757, 10.207], [5.102, 0.3, 6.21], [6.739, 5.831, 11.698], [5.566, 8.991, 8.56], [1.387, 4.693, 10.154], [0.943, 10.098, 11.806], [8.392, 3.692, 11.368], [7.103, 7.134, 5.727], [5.54, 6.447, 12.527], [1.957, 2.213, 5.391], [9.621, 6.283, 11.845], [1.336, 4.87, 5.908], [5.808, 9.513, 10.058], [8.061, 6.753, 11.842], [3.221, 3.159, 11.543], [10.339, 6.785, 10.482], [2.953, 1.484, 9.649], [7.23, 0.17, 11.92], [4.682, 3.029, 19.144], [4.77, 4.568, 20.566], [6.538, 1.992, 19.011], [1.275, 7.26, 23.114], [10.103, 9.022, 14.83], [8.071, 9.707, 20.639], [8.275, 5.894, 24.59], [10.026, 4.595, 24.219], [4.778, 2.011, 23.117], [4.778, 5.892, 24.586], [9.904, 5.656, 20.293], [6.454, 7.008, 18.845], [1.194, 2.72, 19.118], [8.138, 8.336, 19.101], [6.524, 9.844, 24.216], [6.528, 4.598, 24.217], [8.129, 4.512, 20.315], [6.497, 0.499, 20.487], [6.524, 8.371, 22.824], [2.824, 4.007, 18.987], [1.274, 2.009, 23.118], [1.111, 6.916, 20.973], [1.274, 8.7, 24.639], [8.273, 0.642, 24.594], [4.774, 8.261, 19.274], [9.977, 0.082, 20.626], [10.023, 9.846, 24.217], [3.026, 3.121, 22.833], [10.026, 3.121, 22.831], [8.272, 8.701, 24.636], [4.779, 3.451, 24.643], [9.943, 1.205, 18.969], [1.274, 1.684, 20.899], [5.12, 7.203, 21.013], [9.613, 1.161, 15.78], [4.772, 0.642, 24.589], [10.026, 8.371, 22.827], [3.025, 8.372, 22.827], [8.295, 1.653, 21.032], [8.275, 7.259, 23.112], [2.71, 5.384, 20.516], [3.096, 9.564, 18.711], [4.774, 7.26, 23.112], [3.026, 4.595, 24.219], [6.746, 1.286, 15.486], [1.276, 5.89, 24.587], [8.254, 6.99, 20.925], [6.47, 5.726, 20.554], [10.037, 8.798, 19.561], [10.082, 3.932, 18.501], [1.492, 8.229, 19.309], [9.074, 6.53, 18.46], [8.276, 3.452, 24.644], [4.79, 9.752, 20.724], [10.023, 5.842, 22.631], [4.677, 10.022, 16.32], [8.276, 2.009, 23.119], [4.794, 1.821, 20.97], [1.275, 3.449, 24.646], [3.018, 0.593, 22.632], [9.145, 5.597, 15.761], [3.025, 5.844, 22.633], [10.021, 0.593, 22.634], [3.08, 0.309, 20.615], [4.775, 8.7, 24.64], [6.522, 0.594, 22.633], [3.242, 0.774, 17.158], [4.339, 7.385, 17.18], [1.272, 0.641, 24.591], [6.527, 5.844, 22.629], [6.528, 3.122, 22.83], [3.024, 9.847, 24.217], [3.324, 8.551, 15.666], [1.468, 4.836, 16.008], [10.48, 5.76, 16.962], [3.161, 7.042, 19.493], [7.081, 4.293, 12.188], [6.701, 10.049, 16.59], [5.602, 4.681, 18.078], [1.437, 9.657, 20.773], [6.346, 9.621, 18.743], [10.489, 10.3, 16.534], [4.488, 2.356, 17.09], [5.928, 6.029, 16.733], [5.605, 2.907, 15.158], [1.038, 6.175, 18.567], [4.215, 2.139, 14.295], [0.949, 4.345, 20.657], [2.126, 10.261, 15.748], [8.513, 9.376, 17.301], [1.542, 7.32, 15.058], [8.459, 2.763, 19.209], [3.19, 1.571, 19.088], [4.566, 4.918, 15.307], [2.73, 5.563, 14.484], [6.606, 7.436, 15.766], [6.932, 4.056, 15.885], [0.802, 8.726, 17.38]]}, "structure_after_r2SCAN": {"cell_angstrom": [10.5, 10.5, 30.0], "elements": "O O O O O O O O O O Si O O Si O Si O Si Si Si O O Si O Si Si O O O O O O O O O Si Si Si Si O O O O Si Si Si Si O O O O O O Si O Si Si Si O Si Si O O O Si O O O O O O O Hf O O Hf O O O Hf Hf O Hf O Hf Hf Hf Hf O Hf O O Hf O O O Hf Hf Hf O O O O O O O O O O O O Hf Hf O Hf Hf O O O Hf O O Hf O O O O O Hf O O O O O O Hf O O Hf O O O O Hf In O U O O In O O O U O U U O O O O O O In O O In O O O", "tags": "00000010100110011001011100111000000101111111001101010010101110101011111111121122221111221121212211222221111222121122121111112121212212212211222211111111111111111111111111", "positions_angstrom": [[5.554, 1.892, 6.33], [6.562, 4.452, 5.822], [10.26, 9.547, 7.767], [0.335, 1.472, 8.886], [4.855, 10.169, 7.694], [3.696, 0.195, 5.354], [9.539, 4.663, 11.837], [0.95, 10.071, 5.44], [1.31, 8.923, 12.728], [6.982, 8.707, 7.795], [5.445, 3.518, 6.624], [3.622, 7.597, 13.865], [4.792, 1.032, 11.485], [2.313, 3.588, 6.258], [0.058, 5.784, 8.033], [3.6, 7.009, 9.713], [2.342, 5.42, 12.466], [0.138, 5.9, 6.418], [1.889, 1.726, 8.49], [4.456, 7.791, 12.515], [4.656, 7.613, 8.599], [2.088, 7.058, 9.113], [0.37, 8.182, 13.838], [7.984, 3.802, 9.802], [2.177, 0.62, 5.814], [10.296, 10.442, 9.096], [1.064, 1.931, 16.971], [2.158, 0.766, 11.974], [8.608, 2.208, 11.721], [8.821, 9.131, 5.736], [3.919, 3.954, 6.166], [5.776, 3.847, 8.214], [0.394, 7.495, 6.068], [2.238, 0.575, 7.422], [6.264, 9.827, 5.554], [5.764, 10.228, 11.503], [7.304, 8.705, 6.182], [3.302, 1.616, 11.196], [0.829, 6.062, 9.418], [10.234, 6.884, 13.122], [8.862, 0.166, 9.848], [6.329, 5.764, 10.105], [3.68, 7.884, 11.089], [2.686, 4.663, 11.113], [7.601, 5.665, 6.264], [6.919, 4.729, 9.018], [8.679, 0.633, 11.407], [5.242, 9.201, 12.639], [7.612, 5.646, 7.886], [3.796, 5.464, 10.2], [9.173, 5.46, 5.817], [10.008, 0.181, 12.2], [2.057, 3.175, 7.805], [10.387, 9.056, 6.224], [0.832, 9.766, 10.18], [5.102, 0.3, 6.21], [6.669, 5.882, 11.678], [5.566, 8.991, 8.56], [1.37, 4.693, 10.129], [0.983, 10.169, 11.753], [8.307, 3.714, 11.398], [7.103, 7.134, 5.727], [5.47, 6.515, 12.505], [1.957, 2.213, 5.391], [9.555, 6.29, 11.802], [1.336, 4.87, 5.908], [5.812, 9.516, 10.057], [8.005, 6.783, 11.813], [3.256, 3.196, 11.498], [10.29, 6.775, 10.448], [2.976, 1.493, 9.63], [7.273, 0.071, 11.941], [4.332, 3.426, 18.855], [4.37, 4.965, 20.279], [6.184, 2.381, 18.699], [0.909, 7.665, 22.753], [9.847, 9.17, 14.554], [7.737, 10.127, 20.312], [7.909, 6.299, 24.229], [9.66, 5.0, 23.858], [4.412, 2.416, 22.756], [4.412, 6.296, 24.226], [9.55, 6.054, 19.988], [6.146, 7.435, 18.52], [0.844, 3.105, 18.719], [7.81, 8.75, 18.794], [6.158, 10.248, 23.855], [6.162, 5.003, 23.856], [7.792, 4.912, 19.995], [6.152, 0.887, 20.141], [6.158, 8.776, 22.464], [2.485, 4.404, 18.624], [0.908, 2.414, 22.758], [0.742, 7.316, 20.633], [0.908, 9.105, 24.278], [7.907, 1.046, 24.233], [4.433, 8.653, 18.924], [9.645, 0.512, 20.269], [9.657, 10.25, 23.856], [2.66, 3.525, 22.472], [9.66, 3.526, 22.47], [7.906, 9.105, 24.276], [4.413, 3.856, 24.283], [9.594, 1.632, 18.606], [0.917, 2.08, 20.509], [4.784, 7.6, 20.645], [9.325, 1.363, 15.291], [4.406, 1.046, 24.228], [9.66, 8.775, 22.466], [2.659, 8.777, 22.466], [7.953, 2.069, 20.673], [7.909, 7.664, 22.751], [2.339, 5.773, 20.157], [2.75, 9.951, 18.338], [4.408, 7.664, 22.752], [2.66, 5.0, 23.858], [6.438, 1.576, 15.14], [0.91, 6.295, 24.227], [7.9, 7.405, 20.576], [6.102, 6.098, 20.182], [9.701, 9.237, 19.203], [9.717, 4.328, 18.101], [1.146, 8.626, 18.981], [8.692, 6.913, 18.126], [7.91, 3.857, 24.283], [4.436, 10.159, 20.365], [9.657, 6.247, 22.271], [4.36, 10.33, 16.036], [7.91, 2.413, 22.758], [4.412, 2.219, 20.615], [0.909, 3.854, 24.286], [2.652, 0.998, 22.272], [8.709, 5.978, 15.513], [2.659, 6.249, 22.272], [9.655, 0.998, 22.273], [2.73, 0.715, 20.244], [4.409, 9.104, 24.279], [6.156, 0.998, 22.272], [2.937, 1.176, 16.754], [4.096, 7.648, 16.91], [0.906, 1.045, 24.23], [6.161, 6.248, 22.268], [6.162, 3.527, 22.469], [2.658, 10.251, 23.856], [3.051, 8.825, 15.426], [1.01, 5.012, 15.78], [10.097, 6.138, 16.666], [2.808, 7.452, 19.175], [6.988, 4.343, 12.193], [6.386, 10.357, 16.246], [5.452, 5.079, 17.967], [1.1, 10.058, 20.432], [6.029, 10.021, 18.406], [10.202, 10.593, 16.167], [4.254, 2.741, 16.805], [5.737, 6.353, 16.505], [5.288, 3.204, 14.901], [0.669, 6.548, 18.285], [3.81, 2.334, 14.261], [0.584, 4.718, 20.288], [1.819, 10.536, 15.41], [8.201, 9.72, 16.945], [1.32, 7.521, 15.016], [8.094, 3.175, 18.853], [2.839, 1.966, 18.694], [4.29, 5.194, 15.244], [2.43, 5.736, 14.432], [6.33, 7.769, 15.5], [6.611, 4.31, 15.708], [0.477, 9.037, 17.055]]}, "run_times": ["melt and quench of 2 cells with the learned potential PET-MAD, 64 runs (170 atoms): 2,720 to 5,560 s each on 4 vCPUs (AMD EPYC, Intel Xeon).", "r²SCAN relaxation, 128 runs (170 atoms): 458 to 3,159 s each on 16 vCPUs (AMD EPYC, Intel Xeon).", "HSE06 single point, 4 runs (170 atoms): 828 to 1,350 s each on 16 vCPUs (AMD EPYC, Intel Xeon)."]}